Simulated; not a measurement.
{"formula": "Rb3Sc3NpS8", "space_group": "R-3m", "property": "magnetic ground state among collinear orders", "method": {"name": "r²SCAN+rVV10", "program": "dft", "known_error": "On compounds of Ce, Yb and the actinides in our tests, it told rightly whether a magnet has a net moment or is an antiferromagnet in 29 of 41, and gave moments to 30 of 43 that have no magnetic order."}, "notes": ["The moments are spins alone, and a site's is that within a sphere whose radius is about 0.4 of its atom's shortest bond.", "The values with spin–orbit coupling rest on a further run, with no atom moved and the spins started along c. All the others leave it out. A small change in an actinide's spin doesn't show that the coupling matters little.", "A partly filled 5f shell has several states in r²SCAN, and a calculation can end in one that is up to 0.1 eV per atom above the lowest, with another gap and another ranking of the magnetic orders.", "The moments on neptunium are the spins alone, without the orbital moment, which opposes the spin and is usually as large or larger. The real moments on neptunium, and their order, may be quite different, or they may vanish.", "r²SCAN puts the filled 5f levels of neptunium too high and the empty ones too low, so the real gap may be much wider than r²SCAN's.", "The nearest spins form triangles, whose three spins can't all be opposed. So a non-collinear order, which this search leaves out, may be lower."], "caution": "Some of these results are doubtful; see the notes after them.", "structure": {"cell": {"a": 7.652, "c": 23.073}, "sites": [["Rb", "9d", 0.5, 0, 0.5], ["Sc", "9e", 0.5, 0, 0], ["Np", "3a", 0, 0, 0], ["S", "6c", 0, 0, 0.2728], ["S", "18h", 0.1618, 0.8382, 0.6043]], "relaxed_in": "r²SCAN+rVV10", "starting_structure": "a calculated one from the Alexandria database"}, "values": {"magnetic_order": "antiferromagnetic", "kind_of_order_is_decided_in_this_method": true, "net_moment_μB_per_formula_unit": 0.0, "site_moments_μB": {"Np": [2.91, -2.91]}, "with_spin_orbit": {"sizes_of_spin_moments_μB": {"Np": 2.76}}, "without_it_on_the_same_k_points": {"sizes_of_spin_moments_μB": {"Np": 2.91}}, "list_of_orders": [{"order": "the ground state's order (spins opposed in 2/3 of the Np–Np pairs at 7.65 Å and 2/3 at 8.87 Å)", "energy_meV_per_magnetic_atom": -2.3}, {"order": "spins opposed in 2/3 of the Np–Np pairs at 7.65 Å and 1/3 at 8.87 Å", "energy_meV_per_magnetic_atom": -2.2}, {"order": "parallel spins", "energy_meV_per_magnetic_atom": 0}, {"order": "spins opposed in none of the Np–Np pairs at 7.65 Å and all at 8.87 Å", "energy_meV_per_magnetic_atom": 0.0}]}, "ground_state": {"method": "r²SCAN+rVV10", "program": "dft", "energy_above_hull_meV_per_atom": 12}, "notes_on_the_results": {"notes": ["By their coarse meshes of k-points, the list's energies can be several meV off.", "Spins are opposed in 2/3 of the Np–Np pairs at 7.65 Å and in 2/3 at 8.87 Å. The spins form alternating (012) layers, 5.7 Å apart. With its spins parallel, the net moment is 3.00 μB per formula unit, which counts the spin outside the spheres too.", "This is the lowest state found from five collinear starts. The list's distances and energies, per Np, are from rougher runs with fewer k-points, on the structure relaxed from parallel spins. With the full k-points, and relaxed only where that promised a gain, this state lies 2.1 meV per Np below parallel spins. Relaxing this order promised next to no gain, so its structure is the one to which the parallel start relaxed. The list leaves out the state without moments, which lies at +1900."]}}